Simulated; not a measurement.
{"what": "The least recoil energy that knocks H off a surface, as in sputtering and in the ion step of plasma atomic layer etching", "surface": "Si(100)-(2×1), with one H on each dimer atom, then modified (added HF: 4 in the cell, or 3.4 per nm²)", "kick": "It's given to the H atom, along the outward normal.", "series": "Other records change the material, its ending, the modifier, its coverage, the kicked atoms or the angle.", "method": "Born–Oppenheimer molecular dynamics in plane-wave PAW DFT, with r²SCAN in VASP, a cutoff of 400 eV and no dipole correction. It has a shifted 2×2 mesh, Gaussian smearing of 0.08 eV, whose free energy it follows, and the PAW files F, H and Si.", "search": "The kicked atoms are given one common velocity, and the rest start still, at 0 K. Velocity Verlet moves them on VASP's forces, with no thermostat and a time step that keeps each move under about 0.1 Å. As bonds stretch, the electrons are solved again from spin-polarised starts, and a lower state is taken. A trial near the threshold then goes back to about where that state became the lower. The energy that it still gains is added to the outward motion of the kicked atoms and their ligands. A trial ends once the leading atom has turned back, or has come clear, with whatever it carries, by 2.5 Å more than the covalent radii's sum and at least 4 Å, or by 0.8 Å less once it's over the whole slab and pulled by under 0.2 eV/Å. One that does neither in 1.6 ps or 700 steps, or that nears the slab's next image, counts as not leaving. One that is clear counts as leaving if it has energy to spare. That is its kinetic energy along the normal, less the binding that remains and the numerical drift of the total energy, of which a hot molecule, or one with atoms that weren't kicked, is charged only its rise's share. The binding comes from the slab and the fragment calculated apart, each neutral and as it stands. Kicks are tried until one that takes it off and one that doesn't lie within 6%. That assumes that a stronger kick never does less, which can fail where the atom runs into others or can take them with it. Where that seemed likely, a weaker kick was tried too.", "limits": "This is one site and one direction, and counts only the first flight. What leaves is taken to be neutral, and the electrons stay in their lowest state that was found. Their total spin is free to change, which a real flight may be too quick for, and would then cost more. There are no vibrations, which would spread the threshold, and no spin–orbit coupling, which would lower it for a heavy open-shell atom. It isn't the ion energy at which sputtering begins, since an ion passes on only part of its energy, and that has to be turned outwards.", "check_against_measurements": "Three thresholds in r²SCAN were checked against electron-beam damage. A threshold's largest part is the energy to free an atom, which was checked by 24 elements' cohesive energies, without zero-point or spin–orbit terms. In r²SCAN those are a mean of 0.36 eV (6%) off, and the differences between elements 0.51 eV (25%), of which 94% have the right sign. The three thresholds meet the marks that were set beforehand, but those differences miss theirs, of 20%, so a comparison between elemental solids is rough. Its bonds to other elements weren't checked.", "slab": "F₄H₂₈Si₅₆, over 118 Å². The slab was cut from the bulk crystal, with 7 atomic layers and an H-capped back. The lowest 2 layers and their H are held. Of the surface before its modification: This is the flat monohydride, whereas a wafer that was last cleaned in HF is rougher and richer in H. The modified layer is the lowest, in r²SCAN+rVV10 in our DFT code, of those that learned potentials proposed after 9,176 trial structures. A plasma leaves a layer that is less ordered, and often thicker. Its lattice is r²SCAN+rVV10's, from our DFT code. Its free atoms were relaxed in r²SCAN in VASP, to a largest force of 0.03 eV/Å.", "threshold_in_r²SCAN": {"eV": 3.61, "between_eV": [3.514, 3.707], "found": "as the middle of those two kicks, to within 2.7%", "the_H_leaves_just_above_it_as": "H", "ratio_to_the_frozen_removal_energy": 1.03}, "the_kicked_atoms": {"about": "In r²SCAN, before the kick. Bonds are judged by distance, up to 1.25 times the covalent radii's sum, but none is counted between a compound's cations, and only one for an H on a non-metal. Bader's charges scatter by about 0.1 e between like atoms, and divide a bond between the host's own atoms unreliably.", "kicked_mass_Da": 1.0, "depth_of_the_H_under_the_highest_atom_Å": 1.92, "bonds_to_the_rest_Å": {"H–Si": [1.49]}, "Bader_charges_e": {"the_kicked_H": -0.6, "mean_of_the_atoms_that_hold_it": {"Si": 0.58}}, "the_slab's_gap_on_these_k_points_eV": 1.89}, "frozen_removal_energy": {"about": "The energy to take the kicked atoms far away with every atom frozen, theirs and the slab's, as single points on the r²SCAN structure. The slab and the free atoms are each neutral, and each the lowest that a few starting spins led to. The other methods start from r²SCAN's electronic states, and only rVV10 has long-range dispersion. Nothing relaxes, so it's more than a desorption energy.", "eV": {"r²SCAN": 3.5, "r²SCAN+rVV10": 3.52, "PBEsol": 3.51, "RPBE": 3.34, "HSE06": 3.49}, "the_methods": "agree that it costs energy", "spread_eV": 0.18, "spread_%_of_r²SCAN's": 5.2, "moments_in_r²SCAN_μB": {"free H": 1, "the slab that is left": 1.0}}, "trials_in_r²SCAN": [{"kick_eV": 3.514, "outcome": "the H turned back", "after_fs": 40, "steps_calculated": 39, "highest_rise_Å": 2.18, "gained_by_changes_of_spin_state_eV": 0.01, "drift_of_the_total_energy_%_of_the_kick": -0.1}, {"kick_eV": 3.707, "outcome": "H leaves", "after_fs": 32, "steps_calculated": 36, "highest_rise_Å": 2.97, "kinetic_energy_along_the_normal_eV": 0.11, "binding_that_remains_eV": 0.02, "spare_eV": 0.1, "gained_by_changes_of_spin_state_eV": 0.01, "drift_of_the_total_energy_%_of_the_kick": -0.2}, {"kick_eV": 5.207, "outcome": "H leaves", "after_fs": 14, "steps_calculated": 33, "highest_rise_Å": 2.93, "kinetic_energy_along_the_normal_eV": 1.66, "binding_that_remains_eV": 0.03, "spare_eV": 1.64, "gained_by_changes_of_spin_state_eV": 0.01, "drift_of_the_total_energy_%_of_the_kick": -0.1}], "the_slowest_flight_that_left": {"about": "In r²SCAN, after the kick of 3.707 eV. The rise, the kinetic energy and the pull are along the normal, for the centre of mass of the kicked atoms with any ligands that hung on them, less any that have broken away. Their moment is that within the PAW spheres, which hold only part of it.", "columns": ["fs", "rise_Å", "kinetic_energy_eV", "the_cell's_potential_energy_eV", "pull_back_eV_per_Å", "moment_μB"], "rows": [[2.14, 0.53, 2.6, 1.11, 2.95, 0.0], [4.95, 1.05, 1.16, 2.5, 2.43, 0.0], [9.2, 1.56, 0.5, 3.12, 0.79, 0.32], [15.29, 2.05, 0.24, 3.38, 0.31, 0.36], [23.26, 2.53, 0.15, 3.49, 0.12, 0.38]], "hardest_pull_eV_per_Å": 2.95, "at_a_rise_of_Å": 0.53, "as_H_comes_clear": {"angle_from_the_normal_deg": 31, "kinetic_energy_of_its_sideways_motion_eV": 0.04, "kinetic_energy_of_the_slab_eV": 0.02, "largest_move_of_an_atom_of_the_slab_Å": 0.11}}, "least_energy_of_a_particle_that_could_give_the_kick": {"about": "By the kinematics of one elastic head-on collision, from the r²SCAN threshold. They hold only for one direct hit from behind the atom, as by an electron that has crossed a thin foil, and aren't thresholds for a plasma's ions.", "an_ion_eV": {"He": 5.62, "Ne": 19.9, "Ar": 37.6, "Kr": 76.9, "Xe": 119.0}, "an_electron_keV": 1.66}, "tests_of_the_method": {"The frozen removal energy in r²SCAN on a Γ-centred 3×3 mesh": {"eV": 3.5, "difference_eV": 0.0, "difference_%": 0.0}}, "structure": {"about": "In Å, with atoms counted from 0.", "cell": [[10.872, 0.0, 0.0], [0.0, 10.872, 0.0], [0.0, 0.0, 26.2]], "symbols": ["Si", "Si", "Si", "Si", "Si", "Si", "Si", "Si", "Si", "Si", "Si", "Si", "Si", "Si", "Si", "Si", "H", "H", "H", "H", "H", "H", "H", "H", "H", "H", "H", "H", "H", "H", "H", "H", "Si", "Si", "Si", "Si", "Si", "Si", "Si", "Si", "Si", "Si", "Si", "Si", "Si", "Si", "Si", "Si", "Si", "Si", "Si", "Si", "Si", "Si", "Si", "Si", "Si", "Si", "Si", "Si", "Si", "Si", "Si", "Si", "Si", "Si", "Si", "Si", "Si", "Si", "Si", "H", "H", "H", "H", "H", "H", "F", "F", "H", "H", "F", "H", "F", "H", "Si", "H", "H"], "positions": [[5.436, 5.436, 2.928], [8.154, 8.154, 2.928], [5.436, 0.0, 2.928], [8.154, 2.718, 2.928], [0.0, 5.436, 2.928], [2.718, 8.154, 2.928], [0.0, 0.0, 2.928], [2.718, 2.718, 2.928], [9.513, 6.795, 4.287], [1.359, 9.513, 4.287], [9.513, 1.359, 4.287], [1.359, 4.077, 4.287], [4.077, 6.795, 4.287], [6.795, 9.513, 4.287], [4.077, 1.359, 4.287], [6.795, 4.077, 4.287], [4.63, 4.63, 2.006], [6.242, 6.242, 2.006], [7.348, 7.348, 2.006], [8.959, 8.959, 2.006], [4.632, 10.068, 2.0], [6.239, 0.804, 2.0], [7.35, 1.914, 2.0], [8.957, 3.522, 2.0], [0.804, 6.239, 2.0], [10.068, 4.632, 2.0], [3.522, 8.957, 2.0], [1.914, 7.35, 2.0], [0.806, 0.806, 2.006], [10.066, 10.066, 2.006], [1.912, 1.912, 2.006], [3.524, 3.524, 2.006], [8.156, 5.427, 5.64], [0.013, 8.154, 5.644], [8.156, 0.013, 5.645], [10.876, 2.713, 5.641], [2.692, 5.448, 5.64], [5.44, 8.152, 5.631], [2.726, 10.87, 5.65], [5.438, 2.701, 5.643], [1.349, 6.802, 7.04], [4.099, 9.509, 7.001], [1.364, 1.364, 7.007], [4.035, 4.052, 6.952], [6.791, 6.79, 6.981], [9.546, 9.543, 6.981], [6.8, 1.357, 7.031], [9.512, 4.062, 7.002], [-0.043, 5.432, 8.382], [2.752, 8.164, 8.377], [0.015, 0.025, 8.385], [2.703, 2.731, 8.373], [5.377, 5.405, 8.273], [8.177, 8.183, 8.289], [5.447, -0.019, 8.394], [8.144, 2.74, 8.397], [4.118, 6.764, 9.707], [6.823, 9.449, 9.729], [4.091, 1.385, 9.708], [6.73, 4.135, 9.687], [9.38, 6.754, 9.698], [1.457, 9.591, 9.716], [9.504, 1.367, 9.758], [1.331, 4.082, 9.734], [2.571, 5.596, 11.028], [5.919, 7.641, 10.946], [2.907, -0.068, 11.073], [5.583, 2.606, 11.002], [7.589, 5.91, 10.939], [7.715, 11.175, 13.184], [8.409, 10.586, 11.037], [1.639, 6.581, 11.64], [9.473, 9.579, 11.322], [7.965, 5.544, 12.331], [6.642, 1.613, 11.329], [3.874, -1.029, 11.671], [5.038, 3.119, 12.278], [8.055, 12.685, 13.543], [8.466, 10.285, 14.266], [2.193, 0.619, 12.177], [0.664, -2.118, 10.644], [6.167, 10.955, 13.476], [10.209, 7.518, 10.656], [3.287, 4.841, 12.266], [5.557, 8.006, 12.343], [-0.141, 2.855, 11.088], [0.554, 2.174, 12.207], [9.767, 3.83, 11.669]], "held_atoms": [0, 1, 2, 3, 4, 5, 6, 7, 8, 9, 10, 11, 12, 13, 14, 15, 16, 17, 18, 19, 20, 21, 22, 23, 24, 25, 26, 27, 28, 29, 30, 31], "kicked_atoms": [84], "direction_of_the_kick": [0, 0, 1], "moves_of_over_0.2_Å_by_the_end_of_the_trial_at_3.707_eV": {"H 84": [0.62, -0.59, 2.97]}}, "run_times": ["r²SCAN relaxation in VASP (88 atoms): 451 s on 32 vCPUs (Intel Xeon).", "single point in VASP (r²SCAN), 6 runs (87 to 88 atoms): 68 to 360 s each on 32 vCPUs (AMD EPYC, Intel Xeon).", "single points of a free atom or molecule in VASP, in several spin states (r²SCAN) (1 atoms): 19 s on 16 vCPUs (Intel Xeon).", "a leg of a r²SCAN trajectory in VASP, 3 runs (88 atoms): 2,044 to 3,985 s each on 32 vCPUs (AMD EPYC, Intel Xeon).", "single points in VASP (r²SCAN, r²SCAN+rVV10, PBEsol, RPBE), 2 runs (87 to 88 atoms): 158 to 303 s each on 32 vCPUs (AMD EPYC, Intel Xeon).", "single points of a free atom or molecule in VASP, in several spin states (r²SCAN, r²SCAN+rVV10, PBEsol, RPBE) (1 atoms): 44 s on 16 vCPUs (Intel Xeon).", "r²SCAN single point in VASP, with Bader's charges by critic2 (88 atoms): 138 s on 32 vCPUs (Intel Xeon).", "single points in VASP (r²SCAN, HSE06), 2 runs (87 to 88 atoms): 690 to 1,004 s each on 32 vCPUs (AMD EPYC).", "single points of a free atom or molecule in VASP, in several spin states (r²SCAN, HSE06) (1 atoms): 64 s on 16 vCPUs (AMD EPYC)."]}